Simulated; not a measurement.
{"formula": "W5Mo4Cr", "space_group": "P4/mmm", "property": "electric field gradients and quadrupole couplings", "method": {"name": "r²SCAN", "program": "dft", "known_error": "In our tests on 74 crystals, 83 quadrupole couplings of various elements lay typically 10% from the measured ones, and within 25% four times in five, though small ones can be far off."}, "notes": ["The gradients are for atoms at rest. Vzz is the tensor's principal value of largest size. A coupling is the size of eQVzz/h, for the isotope's tabulated quadrupole moment Q (Stone, IAEA, INDC(NDS)-0833, 2021). A site's number counts its element's sites in the structure's order.", "Spin–orbit coupling is left out, which can move the gradients at and beside W. In our tests it moved some heavy elements' by next to nothing, and Bi's in Bi₂Se₃ by over half.", "We haven't compared a gradient at W1, W2 and W3 with measurement, so the known error doesn't cover it.", "The remaining notes are on the crystal's structure and ground state.", "r²SCAN puts the magnetic metals Cr, Fe and Co too low in energy beside many of their compounds, so one that has been made can seem unstable, most of all where that element is among its competing phases."], "structure": {"cell": {"a": 3.133, "c": 15.649}, "sites": [["W", "1a", 0, 0, 0], ["W", "2g", 0, 0, 0.203], ["W", "2g", 0, 0, 0.4055], ["Mo", "2h", 0.5, 0.5, 0.1016], ["Mo", "2h", 0.5, 0.5, 0.3044], ["Cr", "1d", 0.5, 0.5, 0.5]], "relaxed_in": "r²SCAN", "starting_structure": "a calculated one from the Alexandria database"}, "values": {"sites": {"W1": {"Vzz_1e21_V_per_m2": 1.68, "asymmetry": 0.0}, "W2": {"Vzz_1e21_V_per_m2": 2.48, "asymmetry": 0.0}, "W3": {"Vzz_1e21_V_per_m2": -2.95, "asymmetry": 0.0}, "Mo1": {"Vzz_1e21_V_per_m2": 0.72, "asymmetry": 0.0, "isotope": "95Mo", "quadrupole_coupling_size_MHz": 0.381, "highest_NQR_line_MHz": 0.114}, "Mo2": {"Vzz_1e21_V_per_m2": 0.89, "asymmetry": 0.0, "isotope": "95Mo", "quadrupole_coupling_size_MHz": 0.472, "highest_NQR_line_MHz": 0.142}, "Cr": {"Vzz_1e21_V_per_m2": -1.92, "asymmetry": 0.0, "Vzz_axis": "along c", "isotope": "53Cr", "quadrupole_coupling_size_MHz": 6.97, "highest_NQR_line_MHz": 3.48}}}, "ground_state": {"method": "r²SCAN", "program": "dft", "energy_above_hull_meV_per_atom": 50, "magnetic_order": "none"}, "notes_on_the_results": {"notes": ["By Löwdin's projections, Cr's d orbitals hold 5.22 electrons, and dxy + dx²−y² − (dxz + dyz)/2 − dz² is −0.06, with z along the axis of Vzz. These counts move charge from anions to cations, so they compare only between sites with like neighbours, and to about 0.03 electron. A positive imbalance makes Vzz more positive, but uneven p orbitals, which aren't counted, often outweigh it.", "At W1, W2, W3, Mo1 and Mo2, a coarser mesh of k-points may change the gradient by up to a quarter, or by 0.04 × 10²¹ V/m² where it is small."]}, "run_times": {"this_property": ["r²SCAN single point with electric field gradients (10 atoms, 2,646 k-points): 18 s on 16 vCPUs (AMD EPYC).", "r²SCAN single point with electric field gradients (10 atoms, 1,176 k-points): 28 s on 4 vCPUs (AMD EPYC).", "r²SCAN single point (10 atoms, 576 k-points): 30 s on 4 vCPUs (AMD EPYC).", "Together these used 8.7 vCPU-minutes."]}}